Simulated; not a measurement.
{"series": "Sharp joins with V(110)", "what_changes": "the other conductor, and with it the match of the lattices", "about": "These values are gathered from the members' own records, and the series may have further members that aren't given here. A pair of members is compared in the methods that have both. The methods disagree on it if two put it in opposite orders, each by more than any stated margin, and it's otherwise too close to tell if one is within that margin. Signs are counted likewise. A percentage is null where the mean size is within the margin. Agreement between methods doesn't show that they're right.", "quantities": [{"quantity": "the specific resistance at 300 K, in fΩ m²", "methods_and_checks": ["Landauer transmission at zero bias between perfect leads, by plane-wave DFT, with every method on one structure. The value is 1/G − (1/G₁ + 1/G₂)/2, where G₁ and G₂ are the ballistic conductances of the two leads alone. This method missed its lab check. On sharp joins of 27 pairs of elemental metals, the main method differed from the resistances measured in cold, mostly sputtered multilayers by a factor of 1.8 on average, with 16 too high, and several off by over threefold. A magnet counted by a quarter of the sum of its two spins' resistances. Without the 4 pairs that mix most in those samples the mean factor was 1.6. Where two pairs' measurements differ by over 75%, it ordered them rightly 83% of the time. Through a layer of h-BN it was many orders of magnitude under the one measurement, whose transferred sheet may not have been in clean contact. We found no usable measurement for a conducting liner, a residue or a compound's join."], "members": [{"member": "Cu(111)", "note": "5:6 cells of V:Cu, with their closest rows 19° apart and strains of up to 1.9%. These resistances are without spin. Other forms, in r²SCAN: 0.959 (0.02 J/m² higher).", "r²SCAN": 0.926, "PBEsol": 0.848, "LAK": 1.03}, {"member": "Ir(111)", "note": "15:14 cells of V:Ir, with their closest rows 0° apart and strains of up to 1.8%. These resistances are without spin. ", "r²SCAN": 0.731, "PBEsol": 0.692, "LAK": 0.777, "PBEsol+SOC": 0.72}, {"member": "Mo(110)", "note": "4:4 cells of V:Mo, with their closest rows 0° apart and strains of up to 2.8%.", "r²SCAN": 0.573, "PBEsol": 0.538, "LAK": 0.658}, {"member": "Rh(111)", "note": "10:10 cells of V:Rh, with their closest rows 0° apart and strains of up to 2.5%. These resistances are without spin. ", "r²SCAN": 0.698, "PBEsol": 0.652, "LAK": 0.753}, {"member": "Ru(0001)", "note": "10:10 cells of V:Ru, with their closest rows 0° apart and strains of up to 2.5%. These resistances are without spin. Other forms, in r²SCAN: 0.574 (0.00 J/m² higher).", "r²SCAN": 0.574, "PBEsol": 0.561, "LAK": 0.589}, {"member": "W(110)", "note": "9:8 cells of V:W, with their closest rows 19° apart and strains of up to 0.1%. These resistances are without spin. ", "r²SCAN": 1.45, "PBEsol": 1.29, "LAK": 1.72, "PBEsol+SOC": 1.45}], "agreement": {"margin": 0.02, "all methods": {"on_each_member's_sign": {"agree": 6, "disagree": 0}, "on_each_pair's_order": {"agree": 14, "disagree": 1}}, "PBEsol against r²SCAN": {"on_each_member's_sign": {"agree": 6, "disagree": 0}, "on_each_pair's_order": {"agree": 14, "disagree": 0, "too_close_to_tell": 1}, "mean_difference": -0.0618, "mean_absolute_difference_as_percent_of_the_mean_size": 7.5, "mean_absolute_difference_in_changes_between_members_as_percent_of_their_mean_size": 15.9}, "LAK against r²SCAN": {"on_each_member's_sign": {"agree": 6, "disagree": 0}, "on_each_pair's_order": {"agree": 14, "disagree": 0, "too_close_to_tell": 1}, "mean_difference": 0.0958, "mean_absolute_difference_as_percent_of_the_mean_size": 11.6, "mean_absolute_difference_in_changes_between_members_as_percent_of_their_mean_size": 27.0}, "PBEsol+SOC against r²SCAN": {"on_each_member's_sign": {"agree": 2, "disagree": 0}, "on_each_pair's_order": {"agree": 1, "disagree": 0}, "mean_difference": -0.0055, "mean_absolute_difference_as_percent_of_the_mean_size": 0.5, "mean_absolute_difference_in_changes_between_members_as_percent_of_their_mean_size": 1.5}}}, {"quantity": "the work of adhesion (the least, where several interfaces were parted), in J/m²", "methods_and_checks": ["Plane-wave DFT, at 0 K, with the other methods as single points. Works of adhesion missed our lab check, on 12 similar pairs, nearly all with Cu. Clean cells at 0 K differed from the measurements, most of which were made hot, by 99% of their size on average (10 too high)."], "members": [{"member": "Cu(111)", "note": "5:6 cells of V:Cu, with their closest rows 19° apart and strains of up to 1.9%. ", "r²SCAN": 3.39, "PBEsol": 3.68, "RPBE": 2.75}, {"member": "Ir(111)", "note": "15:14 cells of V:Ir, with their closest rows 0° apart and strains of up to 1.8%. ", "r²SCAN": 6.27, "PBEsol": 6.5, "RPBE": 5.47}, {"member": "Mo(110)", "note": "4:4 cells of V:Mo, with their closest rows 0° apart and strains of up to 2.8%.", "r²SCAN": 5.81, "PBEsol": 6.26, "RPBE": 5.29}, {"member": "Rh(111)", "note": "10:10 cells of V:Rh, with their closest rows 0° apart and strains of up to 2.5%. ", "r²SCAN": 5.7, "PBEsol": 6.07, "RPBE": 5.01}, {"member": "Ru(0001)", "note": "10:10 cells of V:Ru, with their closest rows 0° apart and strains of up to 2.5%. ", "r²SCAN": 5.58, "PBEsol": 5.96, "RPBE": 4.95}, {"member": "W(110)", "note": "9:8 cells of V:W, with their closest rows 19° apart and strains of up to 0.1%. ", "r²SCAN": 5.43, "PBEsol": 5.76, "RPBE": 4.89}], "agreement": {"margin": 0.05, "all methods": {"on_each_member's_sign": {"agree": 6, "disagree": 0}, "on_each_pair's_order": {"agree": 15, "disagree": 0}}, "PBEsol against r²SCAN": {"on_each_member's_sign": {"agree": 6, "disagree": 0}, "on_each_pair's_order": {"agree": 15, "disagree": 0}, "mean_difference": 0.342, "mean_absolute_difference_as_percent_of_the_mean_size": 6.4, "mean_absolute_difference_in_changes_between_members_as_percent_of_their_mean_size": 9.0}, "RPBE against r²SCAN": {"on_each_member's_sign": {"agree": 6, "disagree": 0}, "on_each_pair's_order": {"agree": 15, "disagree": 0}, "mean_difference": -0.637, "mean_absolute_difference_as_percent_of_the_mean_size": 11.9, "mean_absolute_difference_in_changes_between_members_as_percent_of_their_mean_size": 11.9}}}]}